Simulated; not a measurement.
{"formula": "Zr4Nb2Al3C3", "space_group": "C2/c", "property": "orbital make-up of the electronic states", "method": {"name": "r²SCAN, with Löwdin's projections of the states", "program": "our DFT code", "known_error": "In our tests on 61 crystals, our DFT code and VASP agreed within 0.05 eV on a centre and 1 point on a share nine times in ten, but another choice of orbitals often changes a share by 10 to 60% of itself, and typically moves a centre by 0.1 eV, or by 0.3 for an early metal's d and 0.7 for a metal's p."}, "notes": ["Our DFT code projects the states on free atoms' orbitals, made orthogonal by Löwdin's method, and our own script averages over energy, so counts and shares are approximate.", "A shell's centre is the mean energy of the middle 80% of its filled states, over all its element's atoms, and its marks are the means around their 10% and 90% points. Its count includes its share of the bonds, so a formally empty shell has one too.", "Energies are from the Fermi level, and states are counted down to −17 eV. A shell may have gaps between its marks, so its centre is a mean and needn't be a level. Weight in a distant band can pull a mark far out, and the centre too.", "Densities of states are of both spins, and are converged to about 5%, except beside narrow peaks and in dips. Those at the Fermi level are averaged over about 0.1 eV, so beside a steep edge they take in its tail.", "The rest of the states lies in shells that aren't named, such as most elements' outer s, or in no orbital, as between the atoms. Most metals' empty p shells aren't projected on, so their neighbours' counts and shares take in part of that weight."], "structure": {"cell": {"a": 9.755, "b": 5.636, "c": 14.566, "beta": 102.92}, "sites": [["Zr", "8f", 0.1143, 0.0796, 0.0928], ["Zr", "8f", 0.2172, 0.0851, 0.4072], ["Nb", "8f", 0.0583, 0.4151, 0.9196], ["Al", "4e", 0, 0.8754, 0.25], ["Al", "8f", 0.1461, 0.437, 0.2491], ["C", "4c", 0.25, 0.25, 0], ["C", "8f", 0.0818, 0.2544, 0.5001]], "relaxed_in": "r²SCAN", "starting_structure": "a calculated one from the Open Quantum Materials Database"}, "values": {"filled_shells": {"Zr 4d": {"electrons_per_atom": 2.9, "centre_eV": -2.49, "lower_mark_eV": null, "upper_mark_eV": -0.5}, "Nb 4d": {"electrons_per_atom": 4.1, "centre_eV": -2.72, "lower_mark_eV": null, "upper_mark_eV": -0.6}, "Al 3p": {"electrons_per_atom": 2.2, "centre_eV": -2.32, "lower_mark_eV": -5.9, "upper_mark_eV": -0.8}, "C 2p": {"electrons_per_atom": 3.2, "centre_eV": -3.59, "lower_mark_eV": -4.8, "upper_mark_eV": -2.3}}, "states_at_the_fermi_level_per_eV_per_atom": 0.35, "mean_states_per_eV_per_atom_in_ranges_from_the_fermi_level": {"−1.5 to 0 eV": 0.56, "−0.3 to 0 eV": 0.4, "0 to 0.3 eV": 0.32, "0 to 1.5 eV": 0.37}, "shares_at_the_fermi_level_percent": {"Zr 4d": 49, "Nb 4d": 30, "Al 3p": 10, "C 2p": 3, "the rest": 7}, "states_at_the_fermi_level_per_eV_per_atom_of_its_element": {"Zr 4d": 0.51, "Nb 4d": 0.63, "Al 3p": 0.14, "C 2p": 0.043}}, "ground_state": {"method": "r²SCAN", "program": "our DFT code", "energy_above_hull_meV_per_atom": 28, "magnetic_order": "none"}, "notes_on_the_results": {"notes": ["Part of Zr 4d lies far down, among the s bands, which pull its lower mark down to −6.9 eV, so that isn't given as a value.", "Part of Nb 4d lies far down, among the s bands, which pull its lower mark down to −6.9 eV, so that isn't given as a value.", "Within 1.5 eV of the Fermi level the density of states, per eV and atom and averaged over about 0.1 eV, is highest (0.94) at −1.20 eV. It stays above half of that from −2.08 to −0.88 eV, which reaches beyond those 1.5 eV. Within 1.5 eV of the Fermi level it is lowest (0.29) at +0.40 eV."]}, "run_times": {"this_property": ["Our DFT code, r²SCAN single point with density of states (24 atoms, 8×8×8 k-mesh, 14×14×14 k-mesh for the density of states): 4.3 min on 16 vCPUs (AMD EPYC)."]}}